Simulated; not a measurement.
{"material": "amorphous Hf₀.₇B₀.₃O₁.₈₅ on GaN", "family": "amorphous insulators on GaN and silicon carbide", "design": {"channel": "GaN", "host": "Hf", "guest": "B", "share": 0.3, "nitrogen": 0}, "what": "one cell of amorphous Hf₀.₇B₀.₃O₁.₈₅", "formula": "Hf28B12O74", "method": "Quenched from the melt with the learned potential PET-MAD, which also gave the vibrations, and relaxed with its cell in r²SCAN (our DFT code). The gap with vibrations is from one snapshot, so its difference from the gap at rest is noisy. A gap is at Γ. It passes over one filled level for every 20 anions, and up to as many empty ones that are spread over fewer than ten atoms. The optical permittivity is from r²SCAN in VASP.", "check_against_measurements": {"summary": "Barriers for holes were compared with 18 photoemission values from three groups, mostly of simple oxides on GaN. A change of insulator within one group's values was 0.63 eV off, against 1.03 eV for predicting no change, but among the metal oxides alone it was hardly better than predicting no change. Barriers for electrons failed the same check (1.6 eV off, no better than no change), and oxynitrides, the interface's own dipole and the other properties are unchecked.", "properties": {"barrier for holes": {"bar": "missed, with an error in a change of 0.63 eV, where 0.5 was allowed and predicting no change gives 1.03", "least_change_taken_as_resolved": "0.65 eV"}}, "failed": {"barrier for electrons": "an error in a change of 1.63 eV, against a bar of 0.50 and 1.60 for predicting no change"}}, "known_limit": "Against 12 measured cases on GaN and SiC, ten of this method's conduction edges were within about 0.8 eV, as often high as low. MgO's was about 3 eV too low, and that of an oxide of Al and Ti 1.5 eV too high. So a change in the barrier for electrons between insulators was no better than predicting none.", "caveats": ["By our own rule, a cell is partly crystallised if its cations' strongest Bragg peak is over half a perfect crystal's. Glassy ones have 0.15 to 0.4 of it, and some lie between.", "The hybrid's gaps of these glasses can miss those of real films by about 2 eV either way. Silica's is 9.9 eV against a measured 8.9 (Afanas'ev and Stesmans, 2000), and MgO's barriers on GaN are 2.3 eV for holes and 0.1 for electrons, against a measured 1.2 and 2.8 (Supardan and colleagues, 2019)."], "quench_ps": 14.1, "partly_crystallised": false, "density_g_cm3": 7.08, "optical_permittivity_zz": 3.594, "gap_ev": {"r2scan": 4.749, "hse06": 5.881, "dielectric_dependent_pbe0": 6.916, "dielectric_dependent_pbe0_with_vibrations": 6.503}, "cations": {"B": {"anions_around": 3.0, "median_bond_angstrom": 1.367}, "Hf": {"anions_around": 6.179, "median_bond_angstrom": 2.106}}, "largest_force_left_ev_angstrom": 0.054, "structure_from_learned_potential": {"lattice_angstrom": [[11.419, 0.0, 0.0], [0.0, 11.419, 0.0], [0.0, 0.0, 11.419]], "sites_fractional": [["B", 0.5743, 0.6535, 0.1744], ["O", 0.2673, 0.1158, 0.2052], ["O", 0.487, 0.9914, 0.9102], ["O", 0.2115, 0.7665, 0.5389], ["O", 0.3978, 0.6326, 0.5915], ["O", 0.7972, 0.3441, 0.1084], ["B", 0.8256, 0.4101, 0.006], ["B", 0.1807, 0.706, 0.4424], ["O", 0.6067, 0.5594, 0.1087], ["Hf", 0.647, 0.3531, 0.4833], ["O", 0.3857, 0.1573, 0.0102], ["O", 0.0788, 0.2854, 0.553], ["Hf", 0.9287, 0.3434, 0.2439], ["Hf", 0.632, 0.8903, 0.494], ["O", 0.6791, 0.9958, 0.1352], ["O", 0.5418, 0.5441, 0.7751], ["O", 0.5147, 0.2299, 0.4526], ["Hf", 0.5761, 0.8985, 0.0414], ["O", 0.0623, 0.3014, 0.1416], ["O", 0.1186, 0.5996, 0.4726], ["Hf", 0.2458, 0.9399, 0.1539], ["B", 0.4363, 0.1075, 0.1106], ["O", 0.1928, 0.482, 0.6426], ["O", 0.5721, 0.349, 0.6611], ["B", 0.2115, 0.0196, 0.6262], ["Hf", 0.3071, 0.7957, 0.91], ["O", 0.734, 0.4424, 0.9412], ["O", 0.1776, 0.7314, 0.3298], ["O", 0.6777, 0.9476, 0.3417], ["O", 0.6033, 0.7617, 0.1375], ["O", 0.2327, 0.1256, 0.6867], ["O", 0.0432, 0.6004, 0.8115], ["O", 0.9755, 0.1266, 0.9341], ["O", 0.5388, 0.8182, 0.6961], ["Hf", 0.3294, 0.0704, 0.8594], ["Hf", 0.8061, 0.6662, 0.5945], ["O", 0.6666, 0.8647, 0.8864], ["O", 0.6645, 0.7029, 0.4888], ["O", 0.5094, 0.4752, 0.4899], ["Hf", 0.1724, 0.4124, 0.4781], ["Hf", 0.1231, 0.6461, 0.6704], ["O", 0.5706, 0.3707, 0.2799], ["Hf", 0.4225, 0.2771, 0.3005], ["O", 0.9504, 0.9468, 0.8218], ["O", 0.0733, 0.8863, 0.1546], ["O", 0.1713, 0.9965, 0.3331], ["Hf", 0.5858, 0.9967, 0.7651], ["B", 0.7342, 0.9847, 0.2401], ["O", 0.9457, 0.0129, 0.4839], ["O", 0.9695, 0.7414, 0.6279], ["B", 0.9962, 0.854, 0.062], ["Hf", 0.9251, 0.1884, 0.5142], ["Hf", 0.0537, 0.2794, 0.9561], ["Hf", 0.0556, 0.5849, 0.9809], ["O", 0.4526, 0.1309, 0.7435], ["Hf", 0.1942, 0.3052, 0.7207], ["O", 0.9437, 0.791, 0.3393], ["O", 0.7737, 0.8603, 0.6055], ["Hf", 0.697, 0.4377, 0.7556], ["Hf", 0.4101, 0.1459, 0.568], ["B", 0.2454, 0.0919, 0.3211], ["O", 0.3084, 0.1522, 0.4023], ["Hf", 0.9889, 0.9518, 0.3213], ["O", 0.2367, 0.953, 0.9768], ["O", 0.7608, 0.2266, 0.5138], ["O", 0.3365, 0.3899, 0.7987], ["O", 0.1122, 0.9615, 0.6347], ["O", 0.2166, 0.2178, 0.8916], ["O", 0.4683, 0.7468, 0.9334], ["O", 0.3109, 0.9856, 0.5634], ["O", 0.9313, 0.9457, 0.0238], ["O", 0.4658, 0.8196, 0.4715], ["O", 0.5023, 0.1748, 0.1818], ["O", 0.2869, 0.3968, 0.3495], ["O", 0.7862, 0.4073, 0.3735], ["O", 0.7519, 0.6345, 0.7601], ["Hf", 0.3628, 0.8127, 0.6237], ["O", 0.8707, 0.5378, 0.2482], ["O", 0.222, 0.6592, 0.9932], ["Hf", 0.1946, 0.435, 0.1903], ["Hf", 0.616, 0.3923, 0.1096], ["O", 0.0476, 0.3393, 0.7964], ["O", 0.9409, 0.4347, 0.9864], ["O", 0.5137, 0.3604, 0.979], ["O", 0.7177, 0.0983, 0.788], ["O", 0.7951, 0.2895, 0.7578], ["O", 0.9467, 0.2084, 0.3414], ["O", 0.9913, 0.7438, 0.0205], ["O", 0.7443, 0.4867, 0.5937], ["O", 0.0752, 0.5709, 0.1613], ["O", 0.259, 0.7133, 0.7584], ["O", 0.429, 0.9855, 0.1265], ["B", 0.9512, 0.0087, 0.9234], ["Hf", 0.5074, 0.6436, 0.4442], ["O", 0.181, 0.4261, 1.0], ["O", 0.3024, 0.576, 0.1697], ["O", 0.3252, 0.317, 0.5792], ["O", 0.8507, 0.0095, 0.2456], ["Hf", 0.3452, 0.3337, 0.9721], ["O", 0.8805, 0.5882, 0.4435], ["Hf", 0.0151, 0.6362, 0.3146], ["B", 0.8333, 0.5151, 0.3602], ["Hf", 0.9394, 0.9302, 0.6533], ["B", 0.2804, 0.6677, 0.1042], ["O", 0.5161, 0.6382, 0.2771], ["O", 0.8914, 0.1169, 0.679], ["O", 0.3292, 0.9133, 0.773], ["O", 0.0608, 0.4324, 0.3357], ["B", 0.8012, 0.172, 0.7432], ["O", 0.557, 0.0231, 0.5823], ["O", 0.3175, 0.7818, 0.1192], ["Hf", 0.4297, 0.4627, 0.6592], ["Hf", 0.6011, 0.7129, 0.8189], ["O", 0.3425, 0.3449, 0.1475]]}, "structure_after_r2scan": {"lattice_angstrom": [[11.463, 0.069, -0.217], [0.069, 10.968, -0.058], [-0.217, -0.058, 11.778]], "sites_fractional": [["B", 0.5975, 0.6527, 0.1848], ["O", 0.3401, 0.0955, 0.2724], ["O", 0.494, 0.0024, 0.9018], ["O", 0.2048, 0.742, 0.5483], ["O", 0.4093, 0.6349, 0.6081], ["O", 0.7957, 0.334, 0.0988], ["B", 0.8163, 0.407, 0.0013], ["B", 0.2182, 0.6678, 0.4556], ["O", 0.6572, 0.5502, 0.1524], ["Hf", 0.6392, 0.3515, 0.4734], ["O", 0.407, 0.1866, 0.9865], ["O", 0.0622, 0.2783, 0.5512], ["Hf", 0.9286, 0.319, 0.2335], ["Hf", 0.6223, 0.8939, 0.4914], ["O", 0.6757, 0.9936, 0.1396], ["O", 0.5461, 0.5338, 0.7845], ["O", 0.4958, 0.2234, 0.4463], ["Hf", 0.5774, 0.9005, 0.0326], ["O", 0.0546, 0.2898, 0.1287], ["O", 0.1317, 0.5777, 0.4389], ["Hf", 0.2611, 0.9573, 0.155], ["B", 0.4586, 0.1328, 0.0824], ["O", 0.1665, 0.4792, 0.6282], ["O", 0.5756, 0.343, 0.6542], ["B", 0.2039, 0.0203, 0.6339], ["Hf", 0.301, 0.795, 0.9007], ["O", 0.7254, 0.4279, 0.9296], ["O", 0.3063, 0.6655, 0.3869], ["O", 0.6589, 0.948, 0.3398], ["O", 0.6007, 0.7532, 0.1195], ["O", 0.2206, 0.1286, 0.697], ["O", 0.0535, 0.6274, 0.831], ["O", 0.9659, 0.1381, 0.9055], ["O", 0.5352, 0.8242, 0.7028], ["Hf", 0.33, 0.0811, 0.8568], ["Hf", 0.7898, 0.6612, 0.5821], ["O", 0.6698, 0.8621, 0.8893], ["O", 0.6444, 0.7047, 0.4929], ["O", 0.5007, 0.4749, 0.4921], ["Hf", 0.1789, 0.3794, 0.4706], ["Hf", 0.1126, 0.6434, 0.6797], ["O", 0.5662, 0.3717, 0.2914], ["Hf", 0.4195, 0.2729, 0.2929], ["O", 0.9472, 0.9387, 0.8156], ["O", 0.0805, 0.919, 0.1457], ["O", 0.1684, 0.0169, 0.3176], ["Hf", 0.5854, 0.0043, 0.7616], ["B", 0.7226, 0.9595, 0.2427], ["O", 0.9492, 0.0018, 0.4815], ["O", 0.96, 0.7268, 0.6215], ["B", 0.9962, 0.877, 0.0646], ["Hf", 0.9133, 0.1812, 0.504], ["Hf", 0.0469, 0.2898, 0.947], ["Hf", 0.0492, 0.5989, 0.9933], ["O", 0.4466, 0.1398, 0.7401], ["Hf", 0.1841, 0.3156, 0.7235], ["O", 0.0234, 0.7939, 0.3468], ["O", 0.7691, 0.8645, 0.5979], ["Hf", 0.702, 0.4362, 0.7466], ["Hf", 0.4039, 0.1497, 0.5707], ["B", 0.2504, 0.1002, 0.3479], ["O", 0.2544, 0.1846, 0.4325], ["Hf", 0.9921, 0.9665, 0.317], ["O", 0.2501, 0.9602, 0.9785], ["O", 0.7468, 0.2111, 0.5023], ["O", 0.3272, 0.4041, 0.8008], ["O", 0.1117, 0.95, 0.6434], ["O", 0.21, 0.2288, 0.895], ["O", 0.4633, 0.752, 0.9283], ["O", 0.2984, 0.9914, 0.5655], ["O", 0.9311, 0.9677, 0.0141], ["O", 0.4554, 0.8301, 0.4827], ["O", 0.5236, 0.2057, 0.1536], ["O", 0.2954, 0.3984, 0.3423], ["O", 0.7851, 0.3914, 0.368], ["O", 0.745, 0.6334, 0.7469], ["Hf", 0.3584, 0.8124, 0.6267], ["O", 0.8788, 0.5128, 0.2443], ["O", 0.2171, 0.6843, 0.0116], ["Hf", 0.192, 0.4302, 0.1945], ["Hf", 0.6157, 0.3829, 0.1251], ["O", 0.0446, 0.3645, 0.797], ["O", 0.9292, 0.4469, 0.988], ["O", 0.4886, 0.4238, 0.0193], ["O", 0.7264, 0.0987, 0.7813], ["O", 0.8081, 0.2914, 0.7439], ["O", 0.9369, 0.1701, 0.3269], ["O", 0.9811, 0.7576, 0.0403], ["O", 0.7416, 0.4795, 0.5815], ["O", 0.0811, 0.5809, 0.1743], ["O", 0.2589, 0.7062, 0.7587], ["O", 0.4373, 0.0112, 0.1051], ["B", 0.9464, 0.0142, 0.9082], ["Hf", 0.4766, 0.6451, 0.4321], ["O", 0.1685, 0.4409, 0.005], ["O", 0.3092, 0.5659, 0.1591], ["O", 0.3217, 0.324, 0.59], ["O", 0.8394, 0.9351, 0.2506], ["Hf", 0.3354, 0.365, 0.9752], ["O", 0.8588, 0.5964, 0.4222], ["Hf", 0.0091, 0.6237, 0.3197], ["B", 0.8273, 0.5028, 0.3478], ["Hf", 0.9377, 0.9223, 0.6489], ["B", 0.2816, 0.6753, 0.1178], ["O", 0.5388, 0.6528, 0.2821], ["O", 0.8904, 0.1103, 0.6648], ["O", 0.3247, 0.9181, 0.7721], ["O", 0.0647, 0.3955, 0.3275], ["B", 0.8083, 0.1691, 0.7334], ["O", 0.5517, 0.0303, 0.5863], ["O", 0.3139, 0.7892, 0.1611], ["Hf", 0.4357, 0.4626, 0.662], ["Hf", 0.5995, 0.7119, 0.818], ["O", 0.3101, 0.3088, 0.1428]]}, "run_times": ["r²SCAN and HSE06 on the channel's crystal in our DFT code (4 atoms): 11 s on 16 vCPUs (Intel Xeon).", "melt, quench and vibrations of the glass with PET-MAD, 6 runs (114 atoms): 2,538 to 2,713 s each on 4 vCPUs (AMD EPYC).", "r²SCAN relaxation of the glass in our DFT code, 6 runs (114 atoms): 170 to 969 s each on 16 vCPUs (AMD EPYC, Intel Xeon).", "levels of the glass in our DFT code, once with HSE06 and twice with dielectric-dependent PBE0, 6 runs (114 atoms): 505 to 909 s each on 16 vCPUs (AMD EPYC, Intel Xeon).", "melt and quench of the insulator on the channel with PET-MAD, 10 runs (291 atoms): 1,188 to 1,873 s each on 16 vCPUs (AMD EPYC).", "r²SCAN relaxation of the stack in our DFT code, 10 runs (381 atoms): 717 to 1,431 s each on 16 vCPUs (Intel Xeon)."]}